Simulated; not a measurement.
{"formula": "Ti4CoNi", "space_group": "P4/mmm", "property": "plasma frequency and Fermi velocity", "method": {"name": "r²SCAN", "program": "The DFT code and BoltzTraP2 26.3.1", "known_error": "In our tests on 28 metals, its plasma frequencies missed the measured ones by 13% in the median and were mostly too high, most of all in the magnets Fe and FeSn, at 1.7 and 2.6 times the measured."}, "notes": ["BoltzTraP2 interpolated the bands from 234 irreducible k-points. The sums over the Fermi surface are at 300 K, without spin–orbit coupling. The plasma frequency is Drude's, unscreened. All electrons are taken to have one mean free path λ, which isn't calculated. Correlations that make electrons heavier are left out.", "These are the figures of the magnetic order that is given, and can change much with that order.", "The remaining notes are on the crystal's structure and ground state.", "r²SCAN puts the magnetic metals Cr, Fe and Co too low in energy beside many of their compounds, so one that has been made can seem unstable, most of all where that element is among its competing phases.", "r²SCAN can give a metal moments that are too large, or that the real one lacks, and can choose the wrong order."], "caution": "The crystal's structure or ground state is in some doubt; see the notes after the results.", "values": {"plasma_frequency_eV": 4.14, "rms_fermi_velocity_1e5_m_per_s": 3.63, "resistivity_times_mean_free_path_1e-16_ohm_m2": 10.9, "lowest_plasma_frequency_eV": 3.37, "highest_plasma_frequency_eV": 4.48, "resistivity_times_mean_free_path_along_best_axis_1e-16_ohm_m2": 9.36, "resistivity_times_mean_free_path_along_worst_axis_1e-16_ohm_m2": 16.4, "spin_polarisation_of_current_percent": 19}, "structure": {"cell": {"a": 2.994, "c": 9.647}, "sites": [["Ti", "2g", 0, 0, 0.3425], ["Ti", "2h", 0.5, 0.5, 0.155], ["Co", "1a", 0, 0, 0], ["Ni", "1d", 0.5, 0.5, 0.5]], "relaxed_in": "r²SCAN", "starting_structure": "a calculated one from the Open Quantum Materials Database"}, "ground_state": {"method": "r²SCAN", "program": "dft", "energy_above_hull_meV_per_atom": 9, "magnetic_order": "ferromagnetic", "kind_of_order_is_decided_in_this_method": false}, "notes_on_the_results": {"notes": ["The plasma frequency is 4.48 eV in the ab plane and 3.37 along c, with a root mean square of 4.14.", "The resistivity times λ is 9.36 × 10⁻¹⁶ Ω m² in the ab plane and 16.4 along c, with a harmonic mean of 10.9.", "The mean plasma frequency is 3.20 eV for the majority spin and 2.63 eV for the minority spin, which add in squares. In these sums the two spins have 0.38 and 0.34 states per eV and atom, with root-mean-square velocities of 3.86 and 3.35 × 10⁵ m/s. With one relaxation time, the current's spin polarisation is 19%, in favour of the majority spin.", "The remaining notes are on the crystal's structure and ground state.", "The magnetic order is undecided, since the lowest states are too close to rank with confidence."]}, "run_times": {"this_property": ["r²SCAN single point with band energies, 3 runs (6 atoms, 1,152 k-points, spin-polarised): from 12 s (bands at 98 k-points) to 17 s (bands at 320 k-points) on 16 vCPUs (AMD EPYC), summing to 44 s.", "BoltzTraP2, band interpolation and Boltzmann transport, 2 runs (6 atoms): 4 s (13 bands, 98 irreducible k-points) and 5 s (14 bands, 234 irreducible k-points) on 4 vCPUs (AMD EPYC).", "Together these used 12 vCPU-minutes."]}}